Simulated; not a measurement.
{"conductor": "TiSi2 (C54)", "space_group": "Fddd", "grain_boundary": "asymmetric 31° boundary (-1 1 -5)/(2 -1 4)", "series": ["Asymmetric high-angle grain boundaries in TiSi2 (C54)"], "method_of_the_energies": "Plane-wave PAW DFT in our DFT code, at 0 K, without vibrations or spin–orbit coupling. The periodic cell has 234 atoms, and two boundaries about 16 Å apart, which an inversion makes alike. r²SCAN relaxed its atoms (to 0.015 eV/Å, on a coarser mesh, and without the program's test for saddles) and its third vector. The energies are single points on a mesh of 20 k-points in the whole zone, in a single layer along the normal, with a Gaussian smearing of 0.15 eV extrapolated to none, and with the search for lower electronic states on. Those in PBEsol and RPBE are on r²SCAN's structures, scaled evenly to each method's own bulk volume. The plane waves fade out smoothly around 450 eV in r²SCAN, 450 eV in PBEsol and 450 eV in RPBE. The boundary's energy is the excess over the perfect crystal, strained as each grain is, on the same k-points in the plane, so that much of their error cancels.", "method_of_the_resistance": "Landauer transmission at zero bias between two semi-infinite perfect crystals, from plane-wave PAW DFT in our DFT code, in r²SCAN, PBEsol and LAK (the meta-GGA of Lebeda, Aschebrock and Kümmel), all on one structure. The junction's potential comes from a slab of 348 atoms, with about 15 Å or more of each crystal, k-points that span 38 Å or more, a Gaussian smearing of 0.1 eV and no search for lower electronic states. Each crystal's potential comes from a bulk run of its own. The plane waves fade out smoothly around 360 eV in r²SCAN, 330 eV in PBEsol and 570 eV in LAK. The conductance per area, G, is averaged over the electrons' energies at 300 K, with the atoms at rest, and is summed over 52 inequivalent k-points in r²SCAN, on a fixed mesh of 10×10. With G₁ and G₂ the perfect crystals' ballistic conductances, the specific resistance is 1/G − (1/G₁ + 1/G₂)/2, a formula that takes the arriving electrons' directions to be randomised. 1 fΩ m² is 10⁻¹⁵ Ω m². The junction is one boundary of the periodic cell, cut midway to the next on each side, and not relaxed again. The program's second, refined self-consistent run was left out.", "structure_found_by": "Learned potentials only proposed the structures. 4 independent searches, and one more from their best, made 11,556 trials on the learned PET-MAD-XS, many with annealing, that varied the grains' slide and the boundary's number of atoms, and exchanged unlike atoms, at the crystal's own composition. The learned PET-MAD ranked the best, and another learned potential annealed the lowest again. r²SCAN relaxed 15 candidates, and this is the lowest that ended soundly, as the relaxation's mesh ranked them. No larger repeat was tried, and the search kept the boundary to a layer about 10 Å thick.", "tests": "These tests began from our usual meshes, which have a single layer of k-points along the normal. We tested one randomly drawn high-angle boundary in each of nine conductors, in r²SCAN. Grains about 1.7 times as thick changed the energy by at most 3%. Outside MoSi2, they changed the resistance by 4% in Cu and by under 2% in the rest. In six, 18 Å of each crystal in place of 11, and a finer sum over k-points, each changed the resistance by under 1%. MoSi2's changed by 7% with a longer slab and by 2% with a finer sum. Searches twice as long, from other seeds, changed the energy by at most 1.9% for eight boundaries in elemental metals and eight in compounds, but two of their resistances by 5 and 9%. For one boundary each in CoAl, RhAl, IrAl, NiSi and NiSi2, 22 Å of each crystal in place of 15 changed the resistance by at most 0.4%, though a crystal's potential had strayed by up to 0.5 eV. On 15 ordered grain boundaries in 11 conductors, 25 Å of each crystal in the slab changed the resistance by at most 0.5%. As a second code, SIESTA with TBtrans repeated 21 of our smaller general boundaries and faults in PBEsol, on the same structures and by the same formula. Of those, 9 had guests, and all were drawn at random. Our DFT code's whole resistance differed from SIESTA's by a median 0.9%, and by at most 19%.", "lab_check": "We found no usable measurement of the resistance of a boundary or fault in such a compound. On elemental metals' clean boundaries this method missed its lab check, as in earlier studies, since real polycrystals resisted up to several times as much. These energies haven't been compared with measurements.", "geometry": {"chosen": "At random, from the boundaries with unlike planes on the two sides that fit a small periodic cell, are turned by over 15° and lie over 10° from a symmetric one. It stands for a general boundary, but isn't a draw from a real film's.", "lower grain": {"plane": "(-1 1 -5)", "along_x": "[-1 -1 0]"}, "upper grain": {"plane": "(2 -1 4)", "along_x": "[1 -2 -1]"}, "disorientation_deg": 31, "that_smallest_equivalent_rotation's_axis_from_the_boundary's_normal_deg": 90, "largest_strain_of_either_grain_in_the_plane_percent": 0.56, "r²SCAN_lattice_constants_A": [4.779, 8.228, 8.521]}, "energy_J_m2": {"r²SCAN": 1.53, "PBEsol": 1.61, "RPBE": 1.41}, "resistance": {"r²SCAN": {"specific_resistance_fOhm_m2": 2.08, "conductance_per_fOhm_m2": 0.2646, "perfect_crystal's_ballistic_conductance_per_fOhm_m2": {"lower grain": 0.57, "upper grain": 0.607}, "percent_of_channels_reflected": {"lower grain": 53.6, "upper grain": 56.4}, "percent_that_must_reflect_for_want_of_a_channel_at_the_same_wavevector_of_this_cell": {"lower grain": 3.0, "upper grain": 9.0}, "change_in_the_resistance_on_every_other_k_point_percent": 0.3}, "PBEsol": {"specific_resistance_fOhm_m2": 2.08, "conductance_per_fOhm_m2": 0.2644, "perfect_crystal's_ballistic_conductance_per_fOhm_m2": {"lower grain": 0.571, "upper grain": 0.607}, "percent_of_channels_reflected": {"lower grain": 53.7, "upper grain": 56.4}, "percent_that_must_reflect_for_want_of_a_channel_at_the_same_wavevector_of_this_cell": {"lower grain": 3.0, "upper grain": 9.0}, "change_in_the_resistance_on_every_other_k_point_percent": 0.8}, "LAK": {"specific_resistance_fOhm_m2": 2.05, "conductance_per_fOhm_m2": 0.267, "perfect_crystal's_ballistic_conductance_per_fOhm_m2": {"lower grain": 0.573, "upper grain": 0.61}, "percent_of_channels_reflected": {"lower grain": 53.4, "upper grain": 56.3}, "percent_that_must_reflect_for_want_of_a_channel_at_the_same_wavevector_of_this_cell": {"lower grain": 3.0, "upper grain": 9.0}, "change_in_the_resistance_on_every_other_k_point_percent": 0.4}}, "its_range_across_methods_as_percent_of_their_mean": 1.4, "resistivity_that_one_such_boundary_across_a_line_every_10_nm_would_add_uOhm_cm": {"r²SCAN": 20.8, "PBEsol": 20.8, "LAK": 20.5}, "resistance_over_that_of_a_wall_that_scatters_every_electron_at_random": {"r²SCAN": 1.2, "PBEsol": 1.2, "LAK": 1.2}, "copper_by_the_same_methods": {"of": "the mean of six asymmetric high-angle grain boundaries", "specific_resistance_fOhm_m2": {"r²SCAN": 0.185, "PBEsol": 0.184, "LAK": 0.19}, "this_one's_over_that": {"r²SCAN": 11, "PBEsol": 11, "LAK": 11}}, "another_form_of_this_boundary": {"about": "In r²SCAN, the highest form on which one of the searches ended, as the relaxation's mesh ranked them.", "energy_J_m2": 1.57, "specific_resistance_fOhm_m2": 2.15}, "the_boundary": {"about": "In r²SCAN, against the perfect crystal with as many atoms. An atom is disturbed if its dozen or so nearest neighbours lie, as a root mean square, over 0.25 Å from their places on either side, where one of the wrong element counts as missing.", "repeat's_area_A2": 106.8, "excess_volume_A3_per_A2": 0.24, "disturbed_atoms_per_nm2": 41.2, "thickness_of_their_layer_A": 7.1, "change_in_pairs_within_2.99_A_per_nm2": {"Si–Si": 0.9, "Si–Ti": -15.0, "Ti–Ti": 1.9}, "shortest_distances_A": {"Si–Si": {"here": 2.23, "in_the_bulk": 2.52}, "Si–Ti": {"here": 2.36, "in_the_bulk": 2.55}, "Ti–Ti": {"here": 2.82, "in_the_bulk": 3.19}}, "roomiest_hole's_distance_to_its_atoms_A": {"here": 2.13, "in_the_bulk": 1.74}}, "structure": {"repeat_in_the_plane_A": [[9.542, 0.0, 0.0], [-3.4513, 11.1948, 0.0]], "lower_crystal": {"fills_the_heights_below_A": 0.0, "vectors_A": [[-4.771, 0.0, 0.0], [-1.3197, -11.1948, 0.0], [2.4305, 3.8273, 1.574]], "atoms_A": [["Ti", 0.644, 4.09, -1.773], ["Ti", 3.016, 3.277, 0.199], ["Si", 6.556, 1.84, 1.908], ["Si", 4.244, 3.086, 2.42], ["Si", 5.416, 1.987, -0.334], ["Si", 0.617, 4.569, 0.728]]}, "atoms_between_A": [["Ti", 3.012, 3.276, 0.203], ["Ti", 7.786, 3.275, 0.203], ["Si", 5.445, 9.218, 0.323], ["Si", 0.68, 9.218, 0.334], ["Si", 5.377, 4.569, 0.718], ["Si", 0.621, 4.572, 0.744], ["Si", 3.131, 10.455, 0.83], ["Si", -1.639, 10.463, 0.843], ["Si", -1.694, 5.819, 1.228], ["Si", 3.056, 5.811, 1.234], ["Ti", 8.952, 0.553, 1.387], ["Ti", 4.184, 0.553, 1.4], ["Ti", 5.446, 7.114, 1.745], ["Ti", 0.68, 7.114, 1.786], ["Si", 6.545, 1.842, 1.904], ["Si", 1.786, 1.842, 1.923], ["Si", 3.034, 8.401, 2.287], ["Si", -1.704, 8.404, 2.302], ["Si", 4.245, 3.07, 2.416], ["Si", -0.521, 3.091, 2.422], ["Si", 5.549, 9.635, 2.798], ["Si", 0.745, 9.637, 2.806], ["Ti", 6.61, 4.371, 2.929], ["Ti", 1.837, 4.379, 2.97], ["Ti", 3.114, 10.936, 3.326], ["Ti", -1.641, 10.937, 3.347], ["Si", 4.211, 5.643, 3.425], ["Si", -0.559, 5.675, 3.459], ["Si", 8.917, 1.055, 3.907], ["Si", 6.674, 6.909, 3.94], ["Si", 4.178, 1.031, 3.95], ["Si", 1.905, 6.893, 4.041], ["Si", 6.602, 2.242, 4.388], ["Si", 1.823, 2.247, 4.401], ["Ti", 4.292, 8.179, 4.468], ["Ti", -0.49, 8.255, 4.549], ["Ti", 4.196, 3.557, 4.908], ["Ti", -0.543, 3.586, 4.914], ["Si", 1.915, 9.46, 5.044], ["Si", -2.82, 9.51, 5.126], ["Si", 6.513, 4.837, 5.408], ["Si", 4.419, 10.564, 5.418], ["Si", 1.779, 4.808, 5.517], ["Si", -0.418, 10.74, 5.586], ["Si", 4.148, 6.044, 5.864], ["Si", -0.51, 6.187, 5.918], ["Ti", 0.569, 0.781, 6.197], ["Ti", 5.42, 0.871, 6.324], ["Ti", 6.73, 7.307, 6.401], ["Si", 2.983, 2.121, 6.588], ["Si", 7.718, 2.309, 6.607], ["Ti", 1.955, 7.365, 6.606], ["Si", 4.589, 8.422, 6.868], ["Si", 5.42, 3.388, 7.172], ["Si", 0.536, 3.238, 7.294], ["Si", 1.417, 9.691, 7.387], ["Si", 7.842, 0.127, 7.597], ["Ti", 7.746, 4.733, 7.662], ["Si", -2.489, 9.781, 7.687], ["Ti", 2.917, 4.688, 7.852], ["Si", 5.363, 5.679, 7.861], ["Si", 0.529, 5.633, 7.989], ["Ti", 3.108, 0.059, 8.049], ["Ti", -0.479, 8.253, 8.514], ["Si", 3.443, 8.963, 8.699], ["Si", 2.242, 2.348, 8.904], ["Si", 4.771, 1.895, 9.027], ["Si", 7.456, 2.479, 9.105], ["Ti", 6.079, 7.631, 9.13], ["Si", 2.061, 7.107, 9.217], ["Ti", 0.069, 0.955, 9.331], ["Si", -1.203, 6.187, 9.752], ["Ti", 6.511, 0.033, 9.759], ["Si", 4.203, 5.947, 9.89], ["Si", -1.3, 10.659, 10.128], ["Si", 1.435, 4.886, 10.165], ["Ti", 6.488, 4.587, 10.295], ["Si", 5.496, 9.895, 10.339], ["Si", 1.109, 9.605, 10.36], ["Ti", 3.651, 3.601, 10.73], ["Si", -0.485, 3.285, 10.747], ["Si", -1.727, 8.492, 10.924], ["Ti", 3.637, 8.239, 11.058], ["Si", 5.979, 2.294, 11.213], ["Si", 1.719, 2.011, 11.305], ["Ti", 0.648, 7.248, 11.375], ["Si", 6.017, 6.932, 11.606], ["Si", 8.299, 1.051, 11.638], ["Ti", 4.067, 0.702, 11.667], ["Si", 3.01, 5.978, 12.059], ["Si", -1.204, 5.642, 12.114], ["Ti", -2.354, 10.91, 12.276], ["Si", 3.06, 10.601, 12.285], ["Si", 5.338, 4.684, 12.519], ["Ti", 1.164, 4.331, 12.592], ["Si", 0.075, 9.607, 12.69], ["Si", 5.337, 9.318, 12.843], ["Ti", 7.734, 3.353, 12.975], ["Si", 3.55, 3.021, 13.158], ["Si", 2.347, 8.367, 13.238], ["Ti", -1.794, 7.999, 13.404], ["Si", 0.566, 2.049, 13.548], ["Si", 5.846, 1.761, 13.642], ["Ti", 4.754, 7.025, 13.801], ["Si", 0.613, 6.691, 13.891], ["Si", 2.87, 0.777, 14.007], ["Ti", 8.233, 0.449, 14.139], ["Si", 7.14, 5.706, 14.328], ["Si", 2.914, 5.4, 14.457], ["Ti", 1.802, 10.665, 14.546], ["Si", -2.369, 10.324, 14.724], ["Si", -0.093, 4.44, 14.803], ["Ti", 5.285, 4.087, 14.97], ["Si", 4.194, 9.365, 15.084], ["Si", -0.063, 9.079, 15.194], ["Ti", 2.3, 3.107, 15.361], ["Si", 7.688, 2.777, 15.459]], "upper_crystal": {"fills_the_heights_above_A": 15.538, "vectors_A": [[9.542, 0.0, 0.0], [-3.4513, 11.1948, 0.0], [-2.9563, 3.6506, 0.7819]], "atoms_A": [["Ti", 3.992, 3.612, 19.642], ["Ti", 6.42, 2.879, 17.689], ["Si", 9.977, 1.518, 15.986], ["Si", 7.675, 2.784, 15.476], ["Si", 8.809, 1.565, 18.217], ["Si", 4.03, 4.192, 17.163]]}}, "run_times": ["r²SCAN relaxation of the bulk, in our DFT code (6 atoms): 46 s on 16 vCPUs (AMD EPYC).", "r²SCAN relaxation of the two strained crystals, in our DFT code (6 atoms): 52 s on one H100.", "search for the boundary's low forms, on the learned potentials PET-MAD-XS and PET-MAD, 5 runs: 5,641 to 5,697 s each on 32 vCPUs (AMD EPYC).", "anneals by molecular dynamics, and relaxations with a learned potential, and not DFT, 3 runs (222 to 234 atoms): 327 to 390 s each on one shared H100.", "r²SCAN relaxation of a form of the boundary, in our DFT code, 15 runs (222 to 240 atoms): 141 to 718 s each on 16 vCPUs (AMD EPYC, AMD EPYC 9755, Intel Xeon, Intel Xeon 6975P-C).", "r²SCAN single points of the grains' perfect crystals, in our DFT code, 2 runs (6 atoms): 15 to 64 s each on 16 vCPUs (AMD EPYC, Intel Xeon 6975P-C).", "r²SCAN single point of the bicrystal, in our DFT code (234 atoms): 1,146 s on 32 vCPUs (Intel Xeon).", "PBEsol relaxation of the bulk, in our DFT code (6 atoms): 30 s on 16 vCPUs (AMD EPYC).", "PBEsol single point of the bicrystal, in our DFT code (234 atoms): 500 s on 32 vCPUs (Intel Xeon).", "PBEsol single points of the grains' perfect crystals, in our DFT code (6 atoms): 92 s on 16 vCPUs (Intel Xeon).", "RPBE relaxation of the bulk, in our DFT code (6 atoms): 29 s on 16 vCPUs (AMD EPYC).", "RPBE single point of the bicrystal, in our DFT code (234 atoms): 866 s on 32 vCPUs (AMD EPYC 9755).", "RPBE single points of the grains' perfect crystals, in our DFT code (6 atoms): 66 s on 16 vCPUs (Intel Xeon 6975P-C).", "r²SCAN transmission in our DFT code, 2 runs (342 to 348 atoms): 115 to 118 s each on one H100.", "PBEsol transmission in our DFT code (348 atoms): 122 s on one H100.", "LAK transmission in our DFT code (348 atoms): 239 s on one H100.", "r²SCAN single point of the bicrystal, in our DFT code (222 atoms): 1,494 s on 16 vCPUs (Intel Xeon)."]}